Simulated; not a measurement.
{"property": "capture of carriers at a defect's level", "host": "silicon", "formula": "Si", "space_group": "Fd-3m", "defect": "Pt on a site of Si next to an interstitial O", "symbol": "Pt_Si–O_i", "level": "(+1/0)", "series": ["Capture at the levels of Pt_Si–O_i in silicon", "Capture at the (+1/0) level of Pt_Si in silicon, alone and with a neighbouring defect", "Capture at the (+1/0) level of O_i in silicon, alone and with a neighbouring defect"], "method": "Every value is calculated by DFT, and not measured, in our plane-wave PAW DFT code. Each is under its method's name: the screened hybrid HSE06; DD-r²SCAN, which is r²SCAN with a share of 1/ε∞ = 0.089 of unscreened exact exchange; the middle-range hybrid HISS; or plain r²SCAN, whose gap is too narrow. The cell has 216 sites, on r²SCAN's lattice, with a shifted 2×2×2 k-mesh and smooth cutoffs centred on 510 eV (HSE06 and HISS) and 570 eV (DD-r²SCAN and r²SCAN). Each charge's start came from a search of many sites, shapes and spins in r²SCAN and HSE06, on an earlier build. HSE06 relaxed those starts. To find two states that a downhill path joins, one charge's structure is then given the other charge and relaxed. Each method relaxed both states at those spins, and followed each along the line through the minima, with closed shells kept unpolarised. Lower electronic states were searched for at both minima's structures, and not at the other points. The points take a looser SCF tolerance than the default, which moved a test's energy by under 0.2 meV. Where the carrier leaves its orbital on the defect, the difference of the two curves is extended as a straight line. Levels have Kumagai and Oba's correction (Phys. Rev. B 89, 195205), and count from that method's own band edges. Cross-sections follow Alkauskas, Yan and Van de Walle (Phys. Rev. B 90, 075202), on each method's anharmonic curves. All take HSE06's electron–phonon coupling with the bands within 26 meV of the edge, uncorrected for the cell's charge, and a point charge's Sommerfeld factor at HSE06's harmonic mean mass. That analysis is by our own code. There is no spin–orbit coupling, dispersion term, vibrational entropy or narrowing of the gap by vibrations.", "lab_check": {"result": "This kind missed most of the marks that were set before it was compared with measurements. Only its levels passed. The figures are HSE06's, mostly for Si, Ge and GaN, and no gate oxide or silicon nitride was checked.", "levels": "Passed in HSE06 and DD-r²SCAN, and missed in the other two. 55 of 57 were found, and missed by 0.13 eV on average (10% of the gap), and by up to 0.67. DD-r²SCAN's missed by 0.13, HISS's by 0.18 and r²SCAN's by 0.28. Differences within a host missed by 0.14 eV, which is 90% of their mean size, though those over 0.2 eV had the right sign in 93% of pairs. The only three in oxides (Ga₂O₃ and ZnO) were all about 0.4 eV too shallow (34 to 71% of their depth). HSE06's gaps of GaN and AlN are 8% too narrow, and the other hybrids' 5 to 16% too wide. Oxides' gaps may be further off.", "relaxation_energies": "Missed. 20 were too large by 0.17 eV on average (53% of the measured mean), as an offset and not a factor, and the other hybrids' were larger still. In GaN about 0.07 eV of that comes from how the measured ones are defined. Changes within a host were good to 28%, and those over 0.1 eV had the right sign in 96% of pairs. Ten phonon energies were 37% too low, largely as they leave out the ions beyond the cell.", "light": "Missed. All 16 energies were too low, by 0.45 eV on average (17%; DD-r²SCAN's missed by 12% and HISS's by 11%) and by up to 1.3 in ZnO, though changes over 0.2 eV within a host all had the right sign. Ten widths in GaN were within 11% on average, but their order was unreliable.", "cross_sections": "Missed badly. 30 of 44 got a value. The 16 that release under three times their relaxation energy were off by a median factor of 10, and by up to 10⁵. The other 14 were off by a median factor of about 6,000, and by up to 10¹⁰ or more, nearly all too low, as were all 7 at attractive centres.", "barriers": "Missed. The cross-sections' own had a value for only 11, which missed by 0.02 eV on average, or as much as their size. Of the 16 classical barriers on the curves, 8 were under 0.1 eV, and the rest were 0.12 to 2.3 eV. So a high barrier or a small cross-section here doesn't show that the real capture is slow."}, "known_error": "A random sample, of 69 levels of 25 defects, was repeated in HSE06 in a cell about twice as large, at one k-point. In gaps over 2 eV the levels moved by 0.3% of the gap on average, the relaxation energies by 1.5% of their mean and the barriers by 5% of theirs. In narrower gaps those were 1.3%, 7% and 27%, the last mostly in a few cases. Cross-sections typically moved under twofold, but at worst by over 10⁵ (in Ge). By the later, fuller set of those repeats, about one in nine distances between the minima, and one in seven Huang–Rhys factors, moved by 10% or more. Searching 26 crossings in all coordinates changed their barriers by about 20% of their mean, and lowered 5 by over 0.1 eV. In a small cell, VASP's HSE06 repeated 172 sums of the two relaxation energies to 0.3% of their mean in the wider gaps, and to 0.5% in the narrower. In one more it ended in another electronic state, and was 55% higher. A barrier that rests on an extended curve is rough. Searching 61 defects again, with three times the random moves, found a lower state at 7 of their 183 stable charges (4%).", "definitions": "Q is the mass-weighted distance along the straight line from the higher charge's minimum (x = 0) to the lower's (x = 1). A charge's relaxation energy is its energy at the other's structure above its own minimum. Its phonon energy is from the cell's curvature along Q about that minimum, and its Huang–Rhys factor counts the phonons in its relaxation. A barrier on the curves is the least classical energy at which the two states meet, with the carrier at its band's edge. Tunnelling or a crossing off the line can make a real activation energy far lower, and a repulsive centre's field adds to it. Marcus's is (released − λ)²/4λ, for the mean relaxation energy λ, where the two are within twofold. A capture is inverted if it releases more than the final charge's relaxation energy. Light's energies are vertical ones, between the level and that band's edge. They're given where they lie in the gap and both charges keep the carrier on the defect, and don't show that it glows. A width is at half height, for a Gaussian. It takes one vibration along the line for all those in the cell, and so is narrower than they would give wherever soft and stiff ones both take part. A cross-section is for direct capture by many phonons alone, into one final structure, and is the coefficient over √(3kT/m), with the density-of-states mass. It leaves out capture through excited or hydrogen-like states, other vibrations, Auger capture and light, so a real one can be far larger. The carrier is taken to be in its band, though many oxides trap holes by themselves. A host's atom between the sites, with an empty site beside it, has sometimes just swung aside by about 1 Å, with its bonds whole. A small v is a vacancy.", "notes_with_values_in_HSE06_unless_they_name_another_method": ["Some of these results are doubtful; see the notes after them."], "band_gap_eV": {"HSE06": 1.14, "DD-r²SCAN": 1.15, "HISS": 1.42, "r²SCAN": 0.77}, "level_above_valence_band_eV": {"HSE06": 0.08, "DD-r²SCAN": 0.11, "HISS": 0.19, "r²SCAN": -0.01}, "distance_between_the_minima_u½Å": {"HSE06": 1.73, "DD-r²SCAN": 1.63, "HISS": 1.74, "r²SCAN": 1.5}, "longest_move_of_an_atom_Å": {"HSE06": 0.1, "DD-r²SCAN": 0.09, "HISS": 0.1, "r²SCAN": 0.09}, "states": [{"charge": 1, "net_spin_μB": 1, "structure_in_HSE06": "One Pt lies on a 4-fold site of Si, with 4 Si at 2.33 to 2.38 Å and 1 O at 2.99 Å. One O lies between the sites, with 2 Si at 1.60 to 1.62 Å. Those two atoms are 2.99 Å apart. Of the host's other atoms, these have drawn apart: Si–Si from 2.36 to 3.21 Å.", "relaxation_energy_eV": {"HSE06": 0.11, "DD-r²SCAN": 0.1, "HISS": 0.14, "r²SCAN": 0.07}, "phonon_energy_meV": {"HSE06": 18, "DD-r²SCAN": 19, "HISS": 20, "r²SCAN": 17}, "Huang_Rhys_factor": {"HSE06": 6.1, "DD-r²SCAN": 5.5, "HISS": 7.0, "r²SCAN": 4.3}}, {"charge": 0, "net_spin_μB": 0, "structure_in_HSE06": "One Pt lies on a 4-fold site of Si, with 4 Si at 2.32 to 2.35 Å. One O lies between the sites, with 2 Si at 1.62 Å. Those two atoms are 3.03 Å apart. Of the host's other atoms, these have drawn apart: Si–Si from 2.36 to 3.23 Å.", "relaxation_energy_eV": {"HSE06": 0.13, "DD-r²SCAN": 0.12, "HISS": 0.15, "r²SCAN": 0.1}, "phonon_energy_meV": {"HSE06": 19, "DD-r²SCAN": 20, "HISS": 21, "r²SCAN": 19}, "Huang_Rhys_factor": {"HSE06": 6.8, "DD-r²SCAN": 6.2, "HISS": 7.4, "r²SCAN": 5.0}}], "electron_capture": {"reaction": "Pt_Si–O_i(+1) + e⁻ → Pt_Si–O_i(0)", "centre": "attractive", "energy_released_eV": {"HSE06": 1.06, "DD-r²SCAN": 1.04, "HISS": 1.24, "r²SCAN": 0.79}, "barrier_rests_on_an_extended_curve_in": "HSE06, DD-r²SCAN, HISS and r²SCAN", "barrier_on_the_curves_eV": {"HSE06": 1.29, "DD-r²SCAN": 1.35, "HISS": "0.9 to 1.5, by where the extension begins", "r²SCAN": 1.17}, "Marcus's_barrier_eV": {"HSE06": 1.82, "DD-r²SCAN": 1.93, "HISS": 2.01, "r²SCAN": 1.45}, "emitted_light_eV": {"HSE06": 0.93, "DD-r²SCAN": 0.92, "HISS": 1.08, "r²SCAN": 0.69}, "its_width_at_0_K_eV": {"HSE06": 0.12, "DD-r²SCAN": 0.12, "HISS": 0.13, "r²SCAN": 0.1}, "absorbed_light_that_frees_the_carrier_eV": {"DD-r²SCAN": 1.14, "HISS": 1.38}, "doubts_on_the_cross_section": "In HSE06 the capture releases over three times its relaxation energy, where one vibration gives far too little, and other routes usually take over. An attractive centre often captures much faster through its hydrogen-like states.", "direct_multiphonon_cross_section_at_300_K_cm²": {"HSE06": "under 1e-24", "DD-r²SCAN": "under 1e-24", "r²SCAN": "under 1e-24"}, "in_HSE06": {"coupling_eV_per_u½Å": 0.0061, "coupling_taken_at": "Pt_Si–O_i(0)", "Sommerfeld_factor_at_300_K": 7.4}}, "hole_capture": {"reaction": "Pt_Si–O_i(0) + h⁺ → Pt_Si–O_i(+1)", "centre": "neutral", "energy_released_eV": {"HSE06": 0.08, "DD-r²SCAN": 0.11, "HISS": 0.19, "r²SCAN": -0.01}, "barrier_rests_on_an_extended_curve_in": "DD-r²SCAN and HISS", "barrier_on_the_curves_eV": {"HSE06": 0.0, "DD-r²SCAN": 0.0, "HISS": 0.0, "r²SCAN": 0.03}, "Marcus's_barrier_eV": {"HSE06": 0.0, "DD-r²SCAN": 0.0, "HISS": 0.0, "r²SCAN": 0.03}, "absorbed_light_that_frees_the_carrier_eV": {"HSE06": 0.21, "DD-r²SCAN": 0.23, "HISS": 0.34, "r²SCAN": 0.08}, "direct_multiphonon_cross_section_at_300_K_cm²": {"HSE06": 3.4e-14, "DD-r²SCAN": 5.2e-14, "HISS": 5.1e-14, "r²SCAN": 2.9e-15}, "its_range_among_the_hybrids_in_decades": 0.2, "in_HSE06": {"coupling_eV_per_u½Å": 0.033, "coupling_taken_at": "Pt_Si–O_i(+1)", "Sommerfeld_factor_at_300_K": 1.0, "coefficient_at_300_K_cm³_per_s": 5.2e-07, "cross_section_cm²": {"150 K": 6.1e-14, "450 K": 2.3e-14}, "its_activation_energy_near_300_K_eV": -0.02}}, "agreement_between_methods": {"the_level_lies": {"in the gap's lower half": "HSE06, DD-r²SCAN and HISS", "outside the gap": "r²SCAN"}, "the_lower_barrier_on_the_curves_is": {"the hole's": "HSE06, DD-r²SCAN and r²SCAN"}, "the_electron's_capture_is": {"inverted": "HSE06, DD-r²SCAN, HISS and r²SCAN"}, "the_hole's_capture_is": {"not inverted": "HSE06 and r²SCAN", "inverted": "DD-r²SCAN and HISS"}, "range_of_λ_among_the_hybrids_as_percent_of_its_mean": 29}, "atoms_in_HSE06": {"orbital_that_takes_the_carrier": "By Löwdin's projections at x = 0.5 and one k-point, which can make like atoms differ, it has 15% on Si3 (mostly p), 11% on Si4 (mostly p), 10% on Pt1 (mostly d), 6% on Si5 (mostly p) and 6% on Si1 (mostly p), and 15% on the half of the atoms that is furthest from the defect.", "bonds_and_near_distances_that_change_most_Å_from_+1_to_0": ["Si1–Pt1 2.341 → 2.317", "Si5–Pt1 2.375 → 2.351", "Si5–Si6 2.388 → 2.412", "Si4–Si7 2.388 → 2.411", "Si4–Pt1 2.375 → 2.352", "Si8–Si3 2.348 → 2.325"], "columns": "atom | place at x = 0, in Å from the defect's middle | move to x = 1, in Å | moments at x = 0 and 1, in μB", "nearest_atoms": ["O1 | 1.04 1.04 -0.28 | -0.01 -0.02 -0.02 | 0.00 0.00", "Pt1 | -1.04 -1.04 0.28 | -0.04 -0.04 -0.01 | 0.19 0.00", "Si1 | 0.18 0.17 -1.31 | -0.04 -0.05 0.01 | 0.05 0.00", "Si2 | 2.03 2.03 0.54 | -0.03 -0.03 -0.01 | 0.00 0.00", "Si3 | -2.30 -2.31 -1.22 | 0.02 0.02 -0.09 | 0.10 0.00", "Si4 | 0.46 -2.18 1.72 | -0.04 0.09 0.03 | 0.07 0.00", "Si5 | -2.18 0.46 1.72 | 0.08 -0.04 0.04 | 0.08 0.00", "Si6 | -3.56 1.79 0.30 | 0.05 -0.04 0.03 | 0.01 0.00", "Si7 | 1.79 -3.56 0.30 | -0.04 0.05 0.03 | 0.01 0.00", "Si8 | -0.88 -3.67 -2.49 | -0.02 -0.02 -0.04 | 0.03 0.00"]}, "curves_in_HSE06": {"columns": "x | Q in u½Å | the cell's energy in eV above its own minimum, of Pt_Si–O_i(+1) | of Pt_Si–O_i(0). Brackets mark a point that the curve leaves out, as one charge's electrons are changing their state there or before it, and a dash one that wasn't obtained.", "points": ["-4.62 | -7.99 | 2.208 | –", "-2.18 | -3.76 | 0.518 | (1.187)", "-1.09 | -1.88 | 0.149 | 0.564", "0.00 | 0.00 | 0.000 | 0.130", "0.25 | 0.43 | 0.007 | 0.073", "0.50 | 0.86 | 0.029 | 0.033", "0.75 | 1.30 | 0.064 | 0.008", "1.00 | 1.73 | 0.112 | 0.000", "2.03 | 3.51 | (0.402) | 0.140", "3.14 | 5.43 | (0.892) | 0.599", "4.28 | 7.39 | – | 1.397", "5.48 | 9.48 | – | 2.595"]}, "host_crystal": {"primitive_cell_Å": ["0.0000 2.7221 -2.7221", "-2.7221 -2.7221 0.0000", "0.0000 2.7221 2.7221"], "supercell_matrix": [[-3, -6, -3], [-3, 0, 3], [-3, 0, -3]], "nearest_image_Å": 16.3, "means_over_directions_in_HSE06": {"optical_permittivity": 11.22, "static_permittivity": 11.2}, "masses_of_one_band_and_valley_in_HSE06": {"electron": {"density_of_states": 0.32, "harmonic_mean": 0.26}, "hole": {"density_of_states": 0.57, "harmonic_mean": 0.22}}}, "notes_on_the_results": {"notes_with_values_in_HSE06_unless_they_name_another_method": ["In r²SCAN the level lies outside the gap, so one of the two charges would give up its carrier to a band."]}, "run_times": ["HSE06 relaxation and search for lower electronic states in our DFT code, 3 runs (217 atoms): 54 to 78 s each on one H100.", "HSE06 in our DFT code: both charges' relaxations, the points of both curves, and the searches for lower electronic states (217 atoms): 583 s on one H100.", "HSE06 relaxation of the perfect supercell, and band edges in the primitive cell, in our DFT code (216 atoms): 22 s on one H200.", "HSE06 electron–phonon couplings with the band edges in our DFT code (217 atoms): 598 s on one H100.", "DD-r²SCAN in our DFT code: both charges' relaxations, the points of both curves, and the searches for lower electronic states (217 atoms): 1,090 s on one H100.", "DD-r²SCAN relaxation of the perfect supercell, and band edges in the primitive cell, in our DFT code (216 atoms): 26 s on one H200.", "HISS in our DFT code: both charges' relaxations, the points of both curves, and the searches for lower electronic states (217 atoms): 635 s on one H100.", "HISS relaxation of the perfect supercell, and band edges in the primitive cell, in our DFT code (216 atoms): 36 s on one H200.", "r²SCAN in our DFT code: both charges' relaxations, the points of both curves, and the searches for lower electronic states (217 atoms): 6,209 s on 32 vCPUs (Intel Xeon).", "r²SCAN relaxation of the perfect supercell, and band edges in the primitive cell, in our DFT code (216 atoms): 57 s on 32 vCPUs (AMD EPYC)."]}